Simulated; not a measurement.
{"reaction": "[Fe(H₂O)₆]³⁺ + C₃H₆NO₃⁻ ⇌ [Fe(C₃H₆NO₃)(H₂O)₄]²⁺ + 2 H₂O", "what": "Binding of C₃H₆NO₃⁻, to give Fe(III) with 1 × L-serinate, at a net charge of +2", "ligand": {"name": "L-serinate", "as_a_neutral_molecule": "C₃H₇NO₃", "SMILES_without_its_movable_protons,_and_with_its_donors_numbered": "[NH2:1][C@@H](C[O-:4])C([O-:2])=[O:3]"}, "about": "An equilibrium in water at 25 °C and infinite dilution, of the sort that decides what wet etches, cleans and polishes dissolve and keep in solution. A complex here has one central atom, and is given in its lowest form found, with whatever number of bound waters that has. Ions and ligands are crossed to fill series, so many of these species would really precipitate, polymerise or react further, or form too slowly to be seen, and none of that is considered.", "series": ["Binding of C₃H₆NO₃⁻, to give M(III) with 1 × L-serinate, at a net charge of +2", "Binding of L, with a charge of −1, to give Fe(III) with 1 × L, at a net charge of +2", "Binding of C₃H₆NO₃⁻, to give Fe(III) with n × L-serinate, at a net charge of +3 − n"], "method": {"solvent": "There are two models of the water, both inside a continuum. The fuller one gives each solute 12 explicit outer waters, beyond any that are bound to its centre. The other has no outer waters. The continuum has no hydrogen bonds, and hydrates small or highly charged ions too weakly, so without outer waters a reaction that neutralises charge is often too favourable by many powers of ten.", "structures": "The learned potential OrbMol-v2, with a cheap continuum and corrections from DFT, searched the number of bound waters, the donors, the protons' places, the shape and the conformation. The lowest forms were then relaxed in B3LYP-D4 by PySCF, in C-PCM water with SMD's radii, with def2-SVP on H to F, def2-TZVP on heavier atoms (less the main groups' f functions), and diffuse functions on N, chalcogens and halogens. They were ranked by their free energy in ωB97M-V, the main method, less 8 kJ/mol for each bound water, which is our estimate of its gain from outer waters. The lowest was given outer waters, as were any close second and any likely form with one or two more bound waters, which may last only among outer ones. The lowest of those was then taken, by that method and the potential's vibrations, or by DFT's own where those were in doubt. It's used in every method. The model with no outer waters uses the form from which that cluster was begun, which needn't be its own lowest. Except under its clusters, a species is described below as it is with no outer waters.", "outer_waters": "The learned potential searched about 250 arrangements of the outer waters on that form, and B3LYP-D4 relaxed the whole of the likeliest cluster in which the solute keeps its protons and ligands. Its vibrations are from one-sided differences of DFT's forces, less the potential's estimate of their anharmonic error. A solute X has the chemical potential of X(H₂O)₁₂, less that of (H₂O)₁₂ at a twelfth of the liquid's concentration. One minimum so stands for the liquid's many arrangements. Bound waters may come off as it relaxes, which leaves more than 12 outer ones, and those further ones are subtracted at water's own chemical potential. The solute's conformation isn't searched again among the waters, so it may keep an inner hydrogen bond that they would really open. A free ligand, or an ion with only water's ligands, usually has the mean of two or three independent searches. Any CCSD(T) value with outer waters is ωB97M-V's, plus what CCSD(T) changes in the reaction without them, in which each proton is for this counted as H₃O⁺ less H₂O. There is none if a species has another form among the waters.", "free_energies": "All methods share the terms for nuclear motion: a rigid rotor with B3LYP-D4's unscaled harmonic vibrations, from differences of its forces, with Grimme's free-rotor entropy for modes under about 100 cm⁻¹. Small imaginary wavenumbers, which waters' nearly free turns often give, count as real. The terms include the spin's multiplicity and the symmetry number, which for a complex and its clusters is that of its donors on the nearest ideal polyhedron, halved if it's chiral and its ligand isn't. A linear complex has the whole molecule's, if that is larger. Other forms, conformers and orbital degeneracy aren't counted. Solutes are at 1 mol/L, and water is the pure liquid.", "stand_ins": "So it searched again, with a closed-shell element standing in for the centre, for the forms of [Fe(C₃H₆NO₃)(H₂O)₄]²⁺. DFT relaxed both results with the real element, and the second was taken if it was clearly lower or a new form.", "energies": "Final energies are single points by PySCF, in the def2-TZVPD basis with density fitting, in SMD's continuum of water at 25 °C, with SMD18's radii for Br and I and at least 2 Å for each metal. Elements past Kr have def2's scalar-relativistic core potentials, and there is no other relativity, no spin–orbit coupling and no counterpoise correction. The second continuum is C-PCM, with 1.2 times the van der Waals radii (1.32 Å for H, and at least 2.4 Å for metals) and no surface tensions. The values in a vacuum are on the same structures. There most ions with two or more negative charges don't bind their last electrons, which only the basis holds in. Open shells are unrestricted. Several fillings of the centre's open shell were tried where its levels lie close.", "water": "With outer waters, a water molecule's chemical potential is the step from (H₂O)₁₂ to (H₂O)₁₃, by the means of about 16 searches of each. Without them, it's that of one molecule in the continuum, at 55.34 mol/L.", "properties": "Charges, spins and Wiberg's bond orders are of ωB97M-V's orbitals in SMD, in intrinsic atomic orbitals that are built on the free atoms' Hartree–Fock orbitals. The frontier levels are that calculation's too, where the lowest empty one is often a diffuse state, and the dipole is about the centre of mass.", "tests": "Of 464 species that were searched again with twice the starts, 13 came out over 14 kJ/mol lower with outer waters, which is 2.5 powers of ten in a constant, and 13 as much higher. The largest fall was 25 kJ/mol. Of 925 searches of outer waters on ions that had several, 1 ended over 25 kJ/mol above their middle one, or the lower of two. Such a stray is left out, but wouldn't be noticed in a complex with a ligand, which nearly always has only one. In 189 reactions with no outer waters, ωB97M-V/def2-QZVPPD was 2.9 kJ/mol from the main method on average (4.2% of their free energies' mean size). In 189 reactions with no outer waters, ωB97M-V by Psi4 was 0.9 kJ/mol from the main method on average (1.3% of their free energies' mean size).", "runs": "The runs below include those on rival forms, whose warnings needn't apply to the forms that are used."}, "results": [{"model": "with 12 outer waters", "equation": "[Fe(H₂O)₆]³⁺ + C₃H₆NO₃⁻ ⇌ [Fe(C₃H₆NO₃)(H₂O)₄]²⁺ + 2 H₂O", "known_error": "Against 553 binding constants that were measured, or follow from measured constants, ωB97M-V's values with 12 outer waters were 2.5 powers of ten off on average (50% of their mean size), with a mean error of +1.8. The other methods' average misses were: PBE0-D3(BJ) 3.3, r²SCAN-D4 2.9, CCSD(T) 2.5 (on 131). Between like-charged cases that differ only in the ion or the ligand, the 2741 changes were off by 67% of their measured mean size, and 92% of the 1754 of a power of ten or more had the right sign. Within one oxidation state, the 2708 changes were off by 67% of their measured mean size, and 92% of the 1736 of a power of ten or more had the right sign. The check of ωB97M-V, whose marks were 2 powers of ten, 50% and 85%, was missed. For the 172 with a ligand that we class, like this one, as binding by two donors, the mean error was +2.3, with a standard deviation of 1.8. For the 51 with this case's charges, the mean error was +0.3, with a standard deviation of 2.1. For the 19 with this ion, the mean error was +2.4, with a standard deviation of 4.2. For the 3 with this ligand, the mean error was +3.3.", "scatter": "Independent searches of one solute's outer waters scatter by about 6 kJ/mol, which here is a standard deviation of about 1.3 in the value.", "log₁₀ K of binding": {"ωB97M-V": 11.7, "PBE0-D3(BJ)": 12.8, "r²SCAN-D4": 13.8}, "agreement": "The 3 methods agree in sign, and span 2.1, or 18% of ωB97M-V's value. They share the structures and the model of the water, whose errors aren't in that spread."}, {"model": "with no outer waters", "equation": "[Fe(H₂O)₆]³⁺ + C₃H₆NO₃⁻ ⇌ [Fe(C₃H₆NO₃)(H₂O)₄]²⁺ + 2 H₂O", "known_error": "Against 553 binding constants that were measured, or follow from measured constants, ωB97M-V's values with no outer waters were 9.3 powers of ten off on average (185% of their mean size), with a mean error of +9.3. The other methods' average misses were: PBE0-D3(BJ) 10.0, r²SCAN-D4 10.1, LC-ωPBE-D3(BJ) 10.4, CCSD(T) 9.1 (on 188). Between like-charged cases that differ only in the ion or the ligand, the 2741 changes were off by 121% of their measured mean size, and 93% of the 1754 of a power of ten or more had the right sign. Within one oxidation state, the 2708 changes were off by 120% of their measured mean size, and 93% of the 1736 of a power of ten or more had the right sign. The check of ωB97M-V, whose marks were 2 powers of ten, 50% and 85%, was missed. For the 172 with a ligand that we class, like this one, as binding by two donors, the mean error was +9.8, with a standard deviation of 4.6. For the 51 with this case's charges, the mean error was +10.5, with a standard deviation of 5.4. For the 19 with this ion, the mean error was +18.2, with a standard deviation of 9.7. For the 3 with this ligand, the mean error was +8.5.", "log₁₀ K of binding": {"ωB97M-V": 25.0, "PBE0-D3(BJ)": 26.6, "r²SCAN-D4": 28.5, "LC-ωPBE-D3(BJ)": 27.0}, "agreement": "The 4 methods agree in sign, and span 3.5, or 14% of ωB97M-V's value. They share the structures and the model of the water, whose errors aren't in that spread.", "in_another_continuum": {"ωB97M-V in C-PCM": 35.2}}], "free_energy's_parts_kJ_per_mol": {"ωB97M-V energy in a vacuum": -1425.4, "ωB97M-V SMD solvation": 1292.3, "B3LYP-D4 nuclear motion, with spin and symmetry": -9.7, "total with no outer waters": -142.8, "ωB97M-V change to the model with outer waters": 76.2, "total with 12 outer waters": -66.6}, "species": [{"species": "[Fe(H₂O)₆]³⁺", "spin": "sextet", "spins_tried": ["sextet"], "ωB97M-V_⟨S²⟩": 8.754, "coordination_number": 6, "shape": "octahedral", "bonds_to_the_centre": [{"donor": "H₂O", "B3LYP-D4_lengths_Å": [2.031, 2.032, 2.033, 2.034, 2.035, 2.036], "ωB97M-V_bond_orders": [0.27, 0.26, 0.27, 0.27, 0.27, 0.27]}], "ωB97M-V_charges_e": {"Fe": 2.03, "H₂O, on average": 0.16}, "ωB97M-V_spin_on_the_centre": 4.42, "most_positive_proton": {"on": "O", "ωB97M-V_charge_e": 0.46, "B3LYP-D4_bond_length_Å": 0.974}, "ωB97M-V_levels_eV": {"highest filled": -12.939, "lowest empty": -2.692}, "ωB97M-V_dipole_D": 3.85, "ωB97M-V_SMD_solvation_energy_kJ_per_mol": -1959.8, "B3LYP-D4_zero_point_energy_kJ_per_mol": 389.2, "symmetry_number": 24, "searched": {"relaxations by the learned potential": 264, "constitutions ranked by DFT": 7, "forms that DFT began to relax": 4}, "its_clusters_with_outer_waters": [{"hydrogen_bonds_given_to_the_outer_waters": 12, "hydrogen_bonds_taken_from_them": 2, "ωB97M-V_charge_on_them_e": 1.03, "B3LYP-D4_bonds_to_the_centre_Å": {"H₂O": [2.023, 2.024, 2.038, 2.044, 2.055, 2.057]}, "ωB97M-V_chemical_potential_less_that_with_no_outer_waters_kJ_per_mol": -102.1}, {"hydrogen_bonds_given_to_the_outer_waters": 12, "hydrogen_bonds_taken_from_them": 1, "ωB97M-V_charge_on_them_e": 1.04, "B3LYP-D4_bonds_to_the_centre_Å": {"H₂O": [2.01, 2.022, 2.025, 2.03, 2.066, 2.083]}, "ωB97M-V_chemical_potential_less_that_with_no_outer_waters_kJ_per_mol": -101.3}, {"hydrogen_bonds_given_to_the_outer_waters": 12, "hydrogen_bonds_taken_from_them": 1, "ωB97M-V_charge_on_them_e": 1.06, "B3LYP-D4_bonds_to_the_centre_Å": {"H₂O": [2.021, 2.022, 2.025, 2.046, 2.066, 2.074]}, "ωB97M-V_chemical_potential_less_that_with_no_outer_waters_kJ_per_mol": -102.6}]}, {"species": "C₃H₆NO₃⁻", "spin": "singlet", "the_ligands'_movable_protons_are_on": {"alcohol O": 1}, "most_positive_proton": {"on": "O", "ωB97M-V_charge_e": 0.382, "B3LYP-D4_bond_length_Å": 0.977}, "ωB97M-V_most_negative_donor's_charge_e": -0.78, "ωB97M-V_levels_eV": {"highest filled": -9.376, "lowest empty": 1.134}, "ωB97M-V_dipole_D": 9.94, "ωB97M-V_SMD_solvation_energy_kJ_per_mol": -302.2, "B3LYP-D4_zero_point_energy_kJ_per_mol": 261.7, "symmetry_number": 1, "searched": {"relaxations by the learned potential": 352, "constitutions ranked by DFT": 6, "forms that DFT began to relax": 11}, "its_clusters_with_outer_waters": [{"hydrogen_bonds_given_to_the_outer_waters": 1, "hydrogen_bonds_taken_from_them": 7, "ωB97M-V_charge_on_them_e": -0.46, "ωB97M-V_chemical_potential_less_that_with_no_outer_waters_kJ_per_mol": -17.2}, {"hydrogen_bonds_given_to_the_outer_waters": 2, "hydrogen_bonds_taken_from_them": 6, "ωB97M-V_charge_on_them_e": -0.38, "ωB97M-V_chemical_potential_less_that_with_no_outer_waters_kJ_per_mol": -5.8}, {"hydrogen_bonds_given_to_the_outer_waters": 2, "hydrogen_bonds_taken_from_them": 7, "ωB97M-V_charge_on_them_e": -0.45, "ωB97M-V_chemical_potential_less_that_with_no_outer_waters_kJ_per_mol": -11.1}]}, {"species": "[Fe(C₃H₆NO₃)(H₂O)₄]²⁺", "spin": "sextet", "spins_tried": ["sextet"], "ωB97M-V_⟨S²⟩": 8.757, "coordination_number": 6, "shape": "octahedral", "opposite_each_other": ["H₂O and H₂O", "H₂O and alcohol O of C₃H₆NO₃", "H₂O and carboxyl O of C₃H₆NO₃"], "bonds_to_the_centre": [{"donor": "alcohol O of C₃H₆NO₃", "B3LYP-D4_lengths_Å": [1.84], "ωB97M-V_bond_orders": [0.68]}, {"donor": "carboxyl O of C₃H₆NO₃", "B3LYP-D4_lengths_Å": [1.982], "ωB97M-V_bond_orders": [0.33]}, {"donor": "H₂O", "B3LYP-D4_lengths_Å": [2.112, 2.119, 2.132, 2.153], "ωB97M-V_bond_orders": [0.21, 0.19, 0.19, 0.16]}], "ωB97M-V_charges_e": {"Fe": 1.88, "C₃H₆NO₃": -0.33, "H₂O, on average": 0.11}, "ωB97M-V_spin_on_the_centre": 4.28, "the_ligands'_movable_protons_are_on": {"amine N": 1}, "most_positive_proton": {"on": "O", "ωB97M-V_charge_e": 0.445, "B3LYP-D4_bond_length_Å": 0.972}, "ωB97M-V_levels_eV": {"highest filled": -10.283, "lowest empty": -1.303}, "ωB97M-V_dipole_D": 8.17, "ωB97M-V_SMD_solvation_energy_kJ_per_mol": -908.2, "B3LYP-D4_zero_point_energy_kJ_per_mol": 534.0, "symmetry_number": 1, "searched": {"relaxations by the learned potential": 660, "constitutions ranked by DFT": 96, "forms that DFT began to relax": 22}, "other_forms": [{"form": "[Fe(C₃H₇NO₃)(OH)(H₂O)₄]²⁺", "spin": "sextet", "shape": "octahedral", "donors": {"carboxyl O of C₃H₇NO₃": 1, "H₂O": 4, "OH": 1}, "the_ligands'_movable_protons_are_on": {"amine N": 1, "alcohol O": 1}, "free_energy_above_it_with_no_outer_waters_kJ_per_mol": {"ωB97M-V": 10.2, "PBE0-D3(BJ)": 11.9, "r²SCAN-D4": 11.9, "LC-ωPBE-D3(BJ)": 15.1}}], "B3LYP-D4_harmonic_wavenumbers_cm⁻¹": "19 35 49 88 90 106 113 127 139 144 158 160 167 180 201 214 232 264 277 295 326 343 347 354 387 410 425 433 438 534 567 593 611 613 637 648 762 870 948 973 1085 1117 1133 1161 1246 1319 1351 1368 1442 1455 1483 1567 1571 1574 1579 1580 1590 1670 2998 3059 3105 3398 3478 3485 3732 3735 3736 3741 3808 3811 3812 3814", "B3LYP-D4_atoms_Å": "Fe 0.000 0.000 0.000; N 0.255 -4.540 1.210; C 0.284 -3.066 1.009; C 0.981 -2.736 -0.326; O 1.144 -1.359 -0.479; C -1.141 -2.511 1.113; O -1.275 -1.255 0.854; O -2.068 -3.248 1.448; H 1.208 -4.928 1.257; H -0.243 -5.021 0.447; H 0.875 -2.638 1.833; H 0.382 -3.148 -1.162; H 1.966 -3.234 -0.338; O 1.122 1.450 -1.063; O -1.223 -0.032 -1.746; O -1.236 1.655 0.608; O 1.016 0.457 1.794; H -0.229 -4.785 2.086; H 1.093 2.358 -0.717; H 2.060 1.244 -1.210; H -2.158 -0.248 -1.589; H -1.222 0.779 -2.283; H -1.418 1.742 1.559; H -2.101 1.713 0.167; H 1.934 0.139 1.828; H 1.044 1.389 2.073", "forms_compared_with_outer_waters": {"about": "Each is from its own search, and as DFT left it. Their free energies are by ωB97M-V and the learned potential's vibrations, and are unsure by about 10 kJ/mol. ", "forms": [{"form": "[Fe(C₃H₆NO₃)(H₂O)₄]²⁺", "spin": "sextet", "shape": "octahedral", "donors": {"alcohol O of C₃H₆NO₃": 1, "carboxyl O of C₃H₆NO₃": 1, "H₂O": 4}, "the_ligands'_movable_protons_are_on": {"amine N": 1}, "free_energy_kJ_per_mol": 0}, {"form": "[Fe(C₃H₇NO₃)(OH)(H₂O)₄]²⁺", "spin": "sextet", "shape": "octahedral", "donors": {"carboxyl O of C₃H₇NO₃": 1, "H₂O": 4, "OH": 1}, "the_ligands'_movable_protons_are_on": {"amine N": 1, "alcohol O": 1}, "free_energy_kJ_per_mol": 17}]}, "its_clusters_with_outer_waters": [{"hydrogen_bonds_given_to_the_outer_waters": 9, "hydrogen_bonds_taken_from_them": 4, "ωB97M-V_charge_on_them_e": 0.5, "B3LYP-D4_bonds_to_the_centre_Å": {"alcohol O of C₃H₆NO₃": [1.884], "carboxyl O of C₃H₆NO₃": [2.021], "H₂O": [2.052, 2.092, 2.092, 2.136]}, "ωB97M-V_chemical_potential_less_that_with_no_outer_waters_kJ_per_mol": -55.3}], "the_first_cluster's_B3LYP-D4_atoms_Å": "Fe 0.000 0.000 0.000; N 0.195 -4.542 1.159; C 0.142 -3.091 0.864; C 0.754 -2.808 -0.523; O 0.986 -1.444 -0.700; C -1.266 -2.527 0.990; O -1.381 -1.279 0.736; O -2.216 -3.254 1.323; H 1.194 -4.775 1.394; H -0.123 -5.119 0.370; H 0.766 -2.598 1.622; H 0.074 -3.197 -1.306; H 1.705 -3.363 -0.598; O 1.301 1.399 -0.747; O -1.199 0.215 -1.701; O -1.162 1.519 0.952; O 1.069 -0.038 1.798; H -0.395 -4.780 1.967; H 1.423 2.271 -0.287; H 1.357 1.556 -1.729; H -2.119 -0.178 -1.652; H -1.285 1.142 -2.078; H -2.093 1.259 1.211; H -1.229 2.374 0.455; H 1.914 -0.555 1.853; H 1.150 0.798 2.311; O 1.352 1.732 -3.401; H 1.117 0.818 -3.704; H 2.171 1.976 -3.857; O -3.622 -0.876 -1.684; H -4.294 -0.284 -2.055; H -3.967 -1.138 -0.796; O 0.333 -0.764 -3.823; H 0.944 -1.441 -3.493; H -0.251 -0.566 -3.056; O -1.230 2.641 -2.766; H -1.152 3.209 -1.965; H -0.319 2.563 -3.116; O 0.673 2.440 2.834; H 0.477 2.705 3.746; H -0.188 2.244 2.405; O 3.259 -1.650 1.795; H 3.992 -1.387 2.373; H 3.560 -1.447 0.871; O -3.630 0.879 1.739; H -4.293 1.507 1.413; H -3.948 -0.008 1.443; O 1.515 3.727 0.591; H 1.370 3.431 1.521; H 2.313 4.276 0.588; O 3.646 -1.099 -0.840; H 3.863 -0.166 -0.986; H 2.657 -1.142 -0.901; O -1.040 3.910 -0.335; H -0.117 4.085 -0.038; H -1.571 4.668 -0.047; O 2.866 -4.445 1.917; H 3.036 -3.475 1.861; H 3.535 -4.853 1.347; O -4.390 -1.630 0.857; H -3.692 -2.289 1.102; H -5.244 -2.045 1.053"}], "run_times": ["a search by a learned potential (OrbMol-v2, with a cheap continuum), with single points by B3LYP-D4 in C-PCM water in PySCF, 3 runs (3 to 22 atoms): 18 to 171 s each on 8 vCPUs (AMD EPYC, Intel Xeon).", "relaxation of the likeliest forms by B3LYP-D4 in C-PCM water, in PySCF (22 atoms): 554 s on 8 vCPUs (AMD EPYC).", "a search by a learned potential (OrbMol-v2, with a cheap continuum), with single points and forces by B3LYP-D4 in C-PCM water in PySCF, 2 runs (13 to 22 atoms): 166 to 180 s each on 8 vCPUs (AMD EPYC).", "relaxation of the likeliest forms by B3LYP-D4 in C-PCM water, in PySCF, 3 runs (3 to 13 atoms): 17 to 262 s each on 4 vCPUs (AMD EPYC).", "vibrations by B3LYP-D4 in C-PCM water, in PySCF, 2 runs (3 to 13 atoms): 5 to 291 s each on 4 vCPUs (AMD EPYC).", "def2-TZVPD single points in PySCF, in four functionals in SMD water, and in ωB97M-V also in C-PCM and a vacuum, 12 runs (3 to 26 atoms): 11 to 2,636 s each on 4 vCPUs (AMD EPYC, Intel Xeon).", "vibrations by B3LYP-D4 in C-PCM water, in PySCF, 2 runs (19 to 26 atoms): 302 to 2,677 s each on 16 vCPUs (AMD EPYC, Intel Xeon).", "a search of outer waters by a learned potential (OrbMol-v2, with a cheap continuum), 8 runs (49 to 65 atoms): 512 to 1,414 s each on 32 vCPUs (AMD EPYC, Intel Xeon).", "relaxation with outer waters by B3LYP-D4 in C-PCM water, in PySCF, 6 runs (49 to 55 atoms): 456 to 1,444 s each on 16 vCPUs (AMD EPYC, Intel Xeon).", "vibrations with outer waters by B3LYP-D4 in C-PCM water, in PySCF, 20 runs (49 to 62 atoms): 897 to 2,550 s each on 32 vCPUs (AMD EPYC, Intel Xeon).", "def2-TZVPD single points in PySCF, in three functionals in SMD water, 6 runs (49 to 55 atoms): 690 to 1,897 s each on 16 vCPUs (AMD EPYC).", "a search by a learned potential (OrbMol-v2, with a cheap continuum), with single points and forces by B3LYP-D4 in C-PCM water in PySCF, 2 runs (29 to 32 atoms): 1,354 to 2,533 s each on 16 vCPUs (AMD EPYC, Intel Xeon).", "relaxation of the likeliest forms by B3LYP-D4 in C-PCM water, in PySCF, 3 runs (29 atoms): 1,013 to 1,878 s each on 16 vCPUs (AMD EPYC, Intel Xeon).", "a search by a learned potential (OrbMol-v2, with a cheap continuum and a closed-shell stand-in for the centre), with single points and forces by B3LYP-D4 in C-PCM water in PySCF (29 atoms): 1,769 s on 16 vCPUs (AMD EPYC).", "def2-TZVPD single points in PySCF, in four functionals in SMD water, and in ωB97M-V also in C-PCM and a vacuum, 4 runs (29 atoms): 1,007 to 1,301 s each on 8 vCPUs (AMD EPYC, Intel Xeon).", "vibrations by B3LYP-D4 in C-PCM water, in PySCF (29 atoms): 1,075 s on 32 vCPUs (AMD EPYC).", "relaxation with outer waters by B3LYP-D4 in C-PCM water, in PySCF, 2 runs (62 to 65 atoms): 971 to 1,890 s each on 32 vCPUs (AMD EPYC).", "def2-TZVPD single points in PySCF, in three functionals in SMD water, 2 runs (62 to 65 atoms): 1,606 to 2,812 s each on 32 vCPUs (AMD EPYC, Intel Xeon)."]}